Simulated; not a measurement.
{"formula": "NiSnTeO6", "space_group": "P-31c", "property": "electric field gradients and quadrupole couplings", "method": {"name": "r²SCAN+U (U = 2.4 eV on Ni)", "program": "our DFT code", "known_error": "In our tests on 74 crystals, none a known magnet or with a U, 83 quadrupole couplings lay typically 10% from the measured ones, but small ones can be far off, and in four salts with nearly degenerate d orbitals Fe's Mössbauer splittings were mostly 1.6 to 3 times too large."}, "notes": ["The gradients are for atoms at rest. Vzz is the tensor's principal value of largest size. A coupling is the size of eQVzz/h, for the isotope's tabulated quadrupole moment Q (Stone, IAEA, INDC(NDS)-0833, 2021).", "Spin–orbit coupling is left out, which can move the gradients at and beside Sn and Te. In our tests it moved some heavy elements' by next to nothing, and Bi's in Bi₂Se₃ by over half.", "The gradient at Ni is less sure than the known error says. In our repeats of gradients over 0.3 × 10²¹ V/m² that passed our other checks, our DFT code's and VASP's sizes differed by over a quarter at 17 of 48 sites of Ni and 12 of 44 of Ir, against 4% of all others.", "The gradients are those of the magnetic state, whose order, uneven filling of the orbitals or slight distortion can give a site a gradient or an asymmetry that the structure's symmetry forbids. Where it makes a site's atoms differ, the largest is given. An NQR line leaves out the hyperfine field of that order, which would split it.", "The remaining notes are on the crystal's structure and ground state.", "In our tests on oxides of divalent Mn or Ni, the gap in r²SCAN with a U was mostly too narrow, by up to 1.8 eV.", "r²SCAN+U can choose the wrong magnetic order, or give one to a crystal that really has none."], "caution": "Some of these results are doubtful; see the notes after them.", "values": {"sites": {"Ni": {"Vzz_1e21_V_per_m2": -0.088, "asymmetry": 0.0, "isotope": "61Ni", "quadrupole_coupling_size_MHz": 0.345, "highest_NQR_line_MHz": 0.172}, "Sn": {"Vzz_1e21_V_per_m2": -0.6, "asymmetry": 0.0}, "Te": {"Vzz_1e21_V_per_m2": 0.67, "asymmetry": 0.0}, "O": {"Vzz_1e21_V_per_m2": 12.3, "asymmetry": 0.96, "Vzz_axis": "at 16° to its shortest bond (to Te)", "isotope": "17O", "quadrupole_coupling_size_MHz": 7.63, "highest_NQR_line_MHz": 2.03}}}, "structure": {"cell": {"a": 5.073, "c": 8.894}, "sites": [["Ni", "2c", "1/3", "2/3", 0.25], ["Sn", "2b", 0, 0, 0], ["Te", "2d", "2/3", "1/3", 0.25], ["O", "12i", 0.0173, 0.3512, 0.6296]], "relaxed_in": "r²SCAN+U (U = 2.4 eV on Ni)", "starting_structure": "a calculated one from the Alexandria database"}, "ground_state": {"method": "r²SCAN+U", "program": "our DFT code", "energy_above_hull_meV_per_atom": 40, "magnetic_order": "antiferromagnetic"}, "notes_on_the_results": {"notes": ["By Löwdin's projections, O's p orbital along the axis of Vzz holds 1.49 electrons, and the two across it 1.81 each on average. These counts move charge from anions to cations, so they compare only between sites with like neighbours, and to about 0.03 electron. In our tests such counts followed large changes of a gradient, but not always those of about 10%.", "Where the asymmetry is near 1, Vzz's sign and axis say little.", "The remaining notes are on the crystal's structure and ground state.", "The crystal lies 40 meV per atom above another structure of this formula, one built by analogy with a form of NiPtTeO₆, in space group P4_2nm."]}, "run_times": {"this_property": ["Our DFT code, r²SCAN+U single point with electric field gradients (18 atoms, 320 k-points, spin-polarised): 33 s on 16 vCPUs (AMD EPYC).", "Our DFT code, r²SCAN+U single point (18 atoms, 320 k-points, spin-polarised): 33 s on 16 vCPUs (AMD EPYC).", "Together these used 18 vCPU-minutes."]}}